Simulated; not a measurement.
{"formula": "Fe2NiB", "space_group": "I-4", "property": "magnetocrystalline anisotropy and orbital moments", "method": {"name": "r²SCAN with spin–orbit coupling, in the projected form, by second variation, summed by tetrahedra, without the spins' canting", "program": "dft", "known_error": "On 20 ferromagnetic metals in our tests, given their measured structures and orders, it had the measured easy direction for 16 and the anisotropy constant within a factor of two for 10, but another order can reverse its sign. r²SCAN has no unique form for spins that can tilt. On 60 random magnets with small cells, in the DFT code but with smearing, older PAW data and coarser k-meshes, the spin–orbit part in its multicollinear form, which we trust less, differed from the projected form's by a median of 21%, and had the other sign for 6."}, "notes": ["The anisotropy is for 0 K, and includes the dipolar energy. We haven't tested the orbital moments against measurements.", "An element's sites are numbered as they come in the structure.", "The remaining notes are on the crystal's structure and ground state.", "r²SCAN puts the magnetic metals Cr, Fe and Co too low in energy beside many of their compounds, so one that has been made can seem unstable, most of all where that element is among its competing phases.", "r²SCAN can give a metal moments that are too large, or that the real one lacks, and can choose the wrong order."], "structure": {"cell": {"a": 8.542, "c": 4.234}, "sites": [["Fe", "8g", 0.0393, 0.1345, 0.2333], ["Fe", "8g", 0.0796, 0.6157, -0.0033], ["Ni", "8g", 0.1687, 0.7198, 0.4965], ["B", "8g", 0.0524, 0.2065, 0.7363]], "relaxed_in": "r²SCAN", "starting_structure": "a calculated one from the Materials Project"}, "values": {"anisotropy_constant_MJ_per_m3": -0.16, "anisotropy_energy_meV_per_magnetic_atom": -0.013, "easy_plane_at_right_angles_to": "c", "direction_is_clear_of_the_k_point_error": true, "field_that_turns_it_out_of_the_plane_T": 0.24, "spin_magnetisation_T": 1.67, "orbital_moments_μB": {"spins along c": {"Fe1": 0.045, "Fe2": 0.051, "Ni": 0.037, "B": -0.003}, "spins along a": {"Fe1": 0.049, "Fe2": 0.05, "Ni": 0.038, "B": -0.002}}}, "ground_state": {"method": "r²SCAN", "program": "dft", "energy_above_hull_meV_per_atom": 61, "magnetic_order": "ferromagnetic"}, "notes_on_the_results": {"notes": ["Spin–orbit coupling is added to the collinear state by second variation. In r²SCAN the spin moments within atomic spheres are Fe1 2.48, Fe2 2.69, Ni 0.64, B −0.16 μB. The magnetic atoms are taken to be those of Fe1, Fe2 and Ni.", "The spins lie in the plane at right angles to c. Along c they cost 0.0129 meV per magnetic atom more, so K = −0.161 MJ/m³, to within about 0.055 from the k-points and how they are summed.", "In meV per magnetic atom, the energy along a less that along c is made of −0.0122 from spin–orbit coupling in second variation with smearing, −0.0009 from removing the smearing and +0.0002 from the dipolar fields between the atoms (without a sample's shape). Half the change in each element's spin–orbit energy is Fe −0.0213, Ni +0.0090, B +0.0000. That splits what two elements cause together equally between them, and would add up to the first part if second order were exact.", "Orbital moments are means over a site's atoms, projected on orthogonalised (Löwdin) atomic orbitals, in second variation, and positive where parallel to the atom's spin.", "As a magnet it has no easy axis, and so no magnetic hardness.", "The dipolar part is summed over the spin density of the run without spin–orbit coupling. It leaves out each atom's field on itself, taking an atom to be all the points that lie nearest to it. With touching spheres as the atoms, it would be +0.0000 meV per magnetic atom, in place of +0.0002.", "In its projected form, r²SCAN sees the spin density only along the direction that is being tested, so a tilt of the spins away from that direction has no exchange field. Symmetry lets the spins cant when they lie along some of these directions. The projected form leaves out the energy of that canting, which can exceed the whole anisotropy, and reverse its sign.", "The finest k-mesh has 2,592 points. The directions' energies are summed on it by tetrahedra, which have no smearing but converge more slowly with the k-mesh. The density, the spin and orbital moments and the elements' shares have a Gaussian smearing of 0.1 eV. The PAW data and the cutoff, of 561 eV, are the defaults of the DFT code."]}, "run_times": {"this_property": ["r²SCAN single point (16 atoms, 324 k-points, spin-polarised): 36 s on 8 vCPUs (Intel Xeon).", "NumPy and SciPy, dipolar sum over the spin density: 5 s on 8 vCPUs (Intel Xeon).", "r²SCAN single point with force-theorem magnetic anisotropy, continued from the converged state (16 atoms, 324 k-points, 2,592-point k-mesh for the non-self-consistent bands, spin-polarised): 8.2 min on 8 vCPUs (Intel Xeon).", "Together these used 71 vCPU-minutes."]}}